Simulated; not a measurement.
{"series": "A molecule breaks one of a surface atom's bonds (the etchant: H₂O; the proton's relay: H₂O; the surface: Ge(111), with one H on each top Ge atom; the site: 1; the atom's end groups at first: (OH); the kind of bond: one to the solid; the earlier steps' gas: H₂O)", "what_changes": "the number of earlier steps on that atom", "about": "These values are gathered from the members' own records, and the series may have further members that aren't given here. A pair of members is compared in the methods that have both. The methods disagree on it if two put it in opposite orders, each by more than any stated margin, and it's otherwise too close to tell if one is within that margin. Signs are counted likewise. A percentage is null where the mean size is within the margin. Agreement between methods doesn't show that they're right.", "quantities": [{"quantity": "the barrier from the lowest earlier minimum on the surface to the saddle, in eV", "methods_and_checks": ["Plane-wave PAW DFT on slabs in VASP 6.6.1, with no zero-point terms. A learned potential proposed the structures, r²SCAN+rVV10 converged them, and any other method is a single point on those. Where 17 saddles from the same search were set against experiments, mostly for small molecules on silicon and metals, r²SCAN+rVV10's energy from the gas was off by 0.38 eV on average (70% of their mean size), and too low in 16. Against seven measured activation energies of eliminations from silanes, halodisilanes and germanes in the gas, r²SCAN+rVV10 with zero-point terms was off by 0.18 eV on average (8%), and missed our mark on the changes between like reactions (0.28 eV off, or about 100% of their mean size). On those molecules ωB97M-V (7%) and CCSD(T) (5%) met our marks. The highest step of one atom's removal didn't predict the measured activation energies of eight whole etches of Si and SiO₂, and missed our mark. Three of those, all by halogens or their atoms, had a stage for which no path to a stable product was found, and the other five were off by 0.8 eV on average (about 80%). These checks, and any counts of repeated searches, are from calculations in our DFT code, another code. The quickest 26 of 28 steps that were searched afresh in both codes had the same sort of outcome, though in one a search found only a part of the path. Their r²SCAN+rVV10 barriers and other energies differed by a mean 0.018 eV (under 2%), and by at most 0.05 eV but for two reaction energies (0.13 and 0.28 eV), whose searches probably found different products. The other 2 weren't compared. RPBE has no dispersion term, so can put a state that dispersion binds, as it does a large adsorbed molecule, far too high. The methods' agreement is therefore also counted without it. A value “on a cluster” is a hybrid's on the slab, corrected to the named method on a cluster that is cut from it, and so isn't independent of that hybrid's."], "members": [{"member": "0, (*Ge)₃Ge(OH), bond to *Ge (a back bond)", "r²SCAN+rVV10": 2.62, "HSE06-D3(BJ)": 2.88, "rev-vdW-DF2": 2.55, "RPBE": 3.1, "ωB97M-V on a cluster": 2.96}, {"member": "1, (*Ge)₂Ge(OH)₂, bond to *Ge (a back bond)", "r²SCAN+rVV10": 1.84, "HSE06-D3(BJ)": 2.06, "rev-vdW-DF2": 1.82, "RPBE": 2.13, "ωB97M-V on a cluster": 2.09}], "agreement": {"margin": 0.03, "all methods but RPBE and ωB97M-V on a cluster": {"on_each_member's_sign": {"agree": 2, "disagree": 0}, "on_each_pair's_order": {"agree": 1, "disagree": 0}}, "all methods": {"on_each_member's_sign": {"agree": 2, "disagree": 0}, "on_each_pair's_order": {"agree": 1, "disagree": 0}}, "HSE06-D3(BJ) against r²SCAN+rVV10": {"on_each_member's_sign": {"agree": 2, "disagree": 0}, "on_each_pair's_order": {"agree": 1, "disagree": 0}, "mean_difference": 0.24, "mean_absolute_difference_as_percent_of_the_mean_size": 10.8, "mean_absolute_difference_in_changes_between_members_as_percent_of_their_mean_size": 5.1}, "rev-vdW-DF2 against r²SCAN+rVV10": {"on_each_member's_sign": {"agree": 2, "disagree": 0}, "on_each_pair's_order": {"agree": 1, "disagree": 0}, "mean_difference": -0.045, "mean_absolute_difference_as_percent_of_the_mean_size": 2.0, "mean_absolute_difference_in_changes_between_members_as_percent_of_their_mean_size": 6.4}, "RPBE against r²SCAN+rVV10": {"on_each_member's_sign": {"agree": 2, "disagree": 0}, "on_each_pair's_order": {"agree": 1, "disagree": 0}, "mean_difference": 0.385, "mean_absolute_difference_as_percent_of_the_mean_size": 17.3, "mean_absolute_difference_in_changes_between_members_as_percent_of_their_mean_size": 24.4}, "ωB97M-V on a cluster against r²SCAN+rVV10": {"on_each_member's_sign": {"agree": 2, "disagree": 0}, "on_each_pair's_order": {"agree": 1, "disagree": 0}, "mean_difference": 0.295, "mean_absolute_difference_as_percent_of_the_mean_size": 13.2, "mean_absolute_difference_in_changes_between_members_as_percent_of_their_mean_size": 11.5}}}, {"quantity": "the largest rise on the whole way from the reactants to the products, any desorption included, in eV", "methods_and_checks": ["Plane-wave PAW DFT on slabs in VASP 6.6.1, with no zero-point terms. A learned potential proposed the structures, r²SCAN+rVV10 converged them, and any other method is a single point on those. Where 17 saddles from the same search were set against experiments, mostly for small molecules on silicon and metals, r²SCAN+rVV10's energy from the gas was off by 0.38 eV on average (70% of their mean size), and too low in 16. Against seven measured activation energies of eliminations from silanes, halodisilanes and germanes in the gas, r²SCAN+rVV10 with zero-point terms was off by 0.18 eV on average (8%), and missed our mark on the changes between like reactions (0.28 eV off, or about 100% of their mean size). On those molecules ωB97M-V (7%) and CCSD(T) (5%) met our marks. The highest step of one atom's removal didn't predict the measured activation energies of eight whole etches of Si and SiO₂, and missed our mark. Three of those, all by halogens or their atoms, had a stage for which no path to a stable product was found, and the other five were off by 0.8 eV on average (about 80%). These checks, and any counts of repeated searches, are from calculations in our DFT code, another code. The quickest 26 of 28 steps that were searched afresh in both codes had the same sort of outcome, though in one a search found only a part of the path. Their r²SCAN+rVV10 barriers and other energies differed by a mean 0.018 eV (under 2%), and by at most 0.05 eV but for two reaction energies (0.13 and 0.28 eV), whose searches probably found different products. The other 2 weren't compared. RPBE has no dispersion term, so can put a state that dispersion binds, as it does a large adsorbed molecule, far too high. The methods' agreement is therefore also counted without it. A value “on a cluster” is a hybrid's on the slab, corrected to the named method on a cluster that is cut from it, and so isn't independent of that hybrid's."], "members": [{"member": "0, (*Ge)₃Ge(OH), bond to *Ge (a back bond)", "r²SCAN+rVV10": 2.62, "HSE06-D3(BJ)": 2.88, "rev-vdW-DF2": 2.55, "RPBE": 3.1, "ωB97M-V on a cluster": 2.96}, {"member": "1, (*Ge)₂Ge(OH)₂, bond to *Ge (a back bond)", "r²SCAN+rVV10": 1.84, "HSE06-D3(BJ)": 2.06, "rev-vdW-DF2": 1.82, "RPBE": 2.13, "ωB97M-V on a cluster": 2.09}], "agreement": {"margin": 0.03, "all methods but RPBE and ωB97M-V on a cluster": {"on_each_member's_sign": {"agree": 2, "disagree": 0}, "on_each_pair's_order": {"agree": 1, "disagree": 0}}, "all methods": {"on_each_member's_sign": {"agree": 2, "disagree": 0}, "on_each_pair's_order": {"agree": 1, "disagree": 0}}, "HSE06-D3(BJ) against r²SCAN+rVV10": {"on_each_member's_sign": {"agree": 2, "disagree": 0}, "on_each_pair's_order": {"agree": 1, "disagree": 0}, "mean_difference": 0.24, "mean_absolute_difference_as_percent_of_the_mean_size": 10.8, "mean_absolute_difference_in_changes_between_members_as_percent_of_their_mean_size": 5.1}, "rev-vdW-DF2 against r²SCAN+rVV10": {"on_each_member's_sign": {"agree": 2, "disagree": 0}, "on_each_pair's_order": {"agree": 1, "disagree": 0}, "mean_difference": -0.045, "mean_absolute_difference_as_percent_of_the_mean_size": 2.0, "mean_absolute_difference_in_changes_between_members_as_percent_of_their_mean_size": 6.4}, "RPBE against r²SCAN+rVV10": {"on_each_member's_sign": {"agree": 2, "disagree": 0}, "on_each_pair's_order": {"agree": 1, "disagree": 0}, "mean_difference": 0.385, "mean_absolute_difference_as_percent_of_the_mean_size": 17.3, "mean_absolute_difference_in_changes_between_members_as_percent_of_their_mean_size": 24.4}, "ωB97M-V on a cluster against r²SCAN+rVV10": {"on_each_member's_sign": {"agree": 2, "disagree": 0}, "on_each_pair's_order": {"agree": 1, "disagree": 0}, "mean_difference": 0.295, "mean_absolute_difference_as_percent_of_the_mean_size": 13.2, "mean_absolute_difference_in_changes_between_members_as_percent_of_their_mean_size": 11.5}}}, {"quantity": "the saddle's energy from the gas, in eV", "methods_and_checks": ["Plane-wave PAW DFT on slabs in VASP 6.6.1, with no zero-point terms. A learned potential proposed the structures, r²SCAN+rVV10 converged them, and any other method is a single point on those. Where 17 saddles from the same search were set against experiments, mostly for small molecules on silicon and metals, r²SCAN+rVV10's energy from the gas was off by 0.38 eV on average (70% of their mean size), and too low in 16. Against seven measured activation energies of eliminations from silanes, halodisilanes and germanes in the gas, r²SCAN+rVV10 with zero-point terms was off by 0.18 eV on average (8%), and missed our mark on the changes between like reactions (0.28 eV off, or about 100% of their mean size). On those molecules ωB97M-V (7%) and CCSD(T) (5%) met our marks. The highest step of one atom's removal didn't predict the measured activation energies of eight whole etches of Si and SiO₂, and missed our mark. Three of those, all by halogens or their atoms, had a stage for which no path to a stable product was found, and the other five were off by 0.8 eV on average (about 80%). These checks, and any counts of repeated searches, are from calculations in our DFT code, another code. The quickest 26 of 28 steps that were searched afresh in both codes had the same sort of outcome, though in one a search found only a part of the path. Their r²SCAN+rVV10 barriers and other energies differed by a mean 0.018 eV (under 2%), and by at most 0.05 eV but for two reaction energies (0.13 and 0.28 eV), whose searches probably found different products. The other 2 weren't compared. RPBE has no dispersion term, so can put a state that dispersion binds, as it does a large adsorbed molecule, far too high. The methods' agreement is therefore also counted without it. A value “on a cluster” is a hybrid's on the slab, corrected to the named method on a cluster that is cut from it, and so isn't independent of that hybrid's."], "members": [{"member": "0, (*Ge)₃Ge(OH), bond to *Ge (a back bond)", "r²SCAN+rVV10": 1.69, "HSE06-D3(BJ)": 2.01, "rev-vdW-DF2": 1.69, "RPBE": 2.78, "ωB97M-V on a cluster": 2.13}, {"member": "1, (*Ge)₂Ge(OH)₂, bond to *Ge (a back bond)", "r²SCAN+rVV10": 0.82, "HSE06-D3(BJ)": 1.1, "rev-vdW-DF2": 0.86, "RPBE": 1.76, "ωB97M-V on a cluster": 1.16}], "agreement": {"margin": 0.03, "all methods but RPBE and ωB97M-V on a cluster": {"on_each_member's_sign": {"agree": 2, "disagree": 0}, "on_each_pair's_order": {"agree": 1, "disagree": 0}}, "all methods": {"on_each_member's_sign": {"agree": 2, "disagree": 0}, "on_each_pair's_order": {"agree": 1, "disagree": 0}}, "HSE06-D3(BJ) against r²SCAN+rVV10": {"on_each_member's_sign": {"agree": 2, "disagree": 0}, "on_each_pair's_order": {"agree": 1, "disagree": 0}, "mean_difference": 0.3, "mean_absolute_difference_as_percent_of_the_mean_size": 23.9, "mean_absolute_difference_in_changes_between_members_as_percent_of_their_mean_size": 4.6}, "rev-vdW-DF2 against r²SCAN+rVV10": {"on_each_member's_sign": {"agree": 2, "disagree": 0}, "on_each_pair's_order": {"agree": 1, "disagree": 0}, "mean_difference": 0.02, "mean_absolute_difference_as_percent_of_the_mean_size": 1.6, "mean_absolute_difference_in_changes_between_members_as_percent_of_their_mean_size": 4.6}, "RPBE against r²SCAN+rVV10": {"on_each_member's_sign": {"agree": 2, "disagree": 0}, "on_each_pair's_order": {"agree": 1, "disagree": 0}, "mean_difference": 1.01, "mean_absolute_difference_as_percent_of_the_mean_size": 80.9, "mean_absolute_difference_in_changes_between_members_as_percent_of_their_mean_size": 17.2}, "ωB97M-V on a cluster against r²SCAN+rVV10": {"on_each_member's_sign": {"agree": 2, "disagree": 0}, "on_each_pair's_order": {"agree": 1, "disagree": 0}, "mean_difference": 0.39, "mean_absolute_difference_as_percent_of_the_mean_size": 31.1, "mean_absolute_difference_in_changes_between_members_as_percent_of_their_mean_size": 11.5}}}, {"quantity": "the adsorption energy, in eV", "methods_and_checks": ["Plane-wave PAW DFT on slabs in VASP 6.6.1, with no zero-point terms. A learned potential proposed the structures, r²SCAN+rVV10 converged them, and any other method is a single point on those. Where 17 saddles from the same search were set against experiments, mostly for small molecules on silicon and metals, r²SCAN+rVV10's energy from the gas was off by 0.38 eV on average (70% of their mean size), and too low in 16. Against seven measured activation energies of eliminations from silanes, halodisilanes and germanes in the gas, r²SCAN+rVV10 with zero-point terms was off by 0.18 eV on average (8%), and missed our mark on the changes between like reactions (0.28 eV off, or about 100% of their mean size). On those molecules ωB97M-V (7%) and CCSD(T) (5%) met our marks. The highest step of one atom's removal didn't predict the measured activation energies of eight whole etches of Si and SiO₂, and missed our mark. Three of those, all by halogens or their atoms, had a stage for which no path to a stable product was found, and the other five were off by 0.8 eV on average (about 80%). These checks, and any counts of repeated searches, are from calculations in our DFT code, another code. The quickest 26 of 28 steps that were searched afresh in both codes had the same sort of outcome, though in one a search found only a part of the path. Their r²SCAN+rVV10 barriers and other energies differed by a mean 0.018 eV (under 2%), and by at most 0.05 eV but for two reaction energies (0.13 and 0.28 eV), whose searches probably found different products. The other 2 weren't compared. RPBE has no dispersion term, so can put a state that dispersion binds, as it does a large adsorbed molecule, far too high. The methods' agreement is therefore also counted without it. A value “on a cluster” is a hybrid's on the slab, corrected to the named method on a cluster that is cut from it, and so isn't independent of that hybrid's."], "members": [{"member": "0, (*Ge)₃Ge(OH), bond to *Ge (a back bond)", "r²SCAN+rVV10": -0.93, "HSE06-D3(BJ)": -0.87, "rev-vdW-DF2": -0.86, "RPBE": -0.32, "ωB97M-V on a cluster": -0.83}, {"member": "1, (*Ge)₂Ge(OH)₂, bond to *Ge (a back bond)", "r²SCAN+rVV10": -1.02, "HSE06-D3(BJ)": -0.96, "rev-vdW-DF2": -0.96, "RPBE": -0.36, "ωB97M-V on a cluster": -0.93}], "agreement": {"margin": 0.03, "all methods but RPBE and ωB97M-V on a cluster": {"on_each_member's_sign": {"agree": 2, "disagree": 0}, "on_each_pair's_order": {"agree": 1, "disagree": 0}}, "all methods": {"on_each_member's_sign": {"agree": 2, "disagree": 0}, "on_each_pair's_order": {"agree": 1, "disagree": 0}}, "HSE06-D3(BJ) against r²SCAN+rVV10": {"on_each_member's_sign": {"agree": 2, "disagree": 0}, "on_each_pair's_order": {"agree": 1, "disagree": 0}, "mean_difference": 0.06, "mean_absolute_difference_as_percent_of_the_mean_size": 6.2, "mean_absolute_difference_in_changes_between_members_as_percent_of_their_mean_size": 0.0}, "rev-vdW-DF2 against r²SCAN+rVV10": {"on_each_member's_sign": {"agree": 2, "disagree": 0}, "on_each_pair's_order": {"agree": 1, "disagree": 0}, "mean_difference": 0.065, "mean_absolute_difference_as_percent_of_the_mean_size": 6.7, "mean_absolute_difference_in_changes_between_members_as_percent_of_their_mean_size": 11.1}, "RPBE against r²SCAN+rVV10": {"on_each_member's_sign": {"agree": 2, "disagree": 0}, "on_each_pair's_order": {"agree": 1, "disagree": 0}, "mean_difference": 0.635, "mean_absolute_difference_as_percent_of_the_mean_size": 65.1, "mean_absolute_difference_in_changes_between_members_as_percent_of_their_mean_size": 55.6}, "ωB97M-V on a cluster against r²SCAN+rVV10": {"on_each_member's_sign": {"agree": 2, "disagree": 0}, "on_each_pair's_order": {"agree": 1, "disagree": 0}, "mean_difference": 0.095, "mean_absolute_difference_as_percent_of_the_mean_size": 9.7, "mean_absolute_difference_in_changes_between_members_as_percent_of_their_mean_size": 11.1}}}, {"quantity": "the reaction energy, in eV", "methods_and_checks": ["Plane-wave PAW DFT on slabs in VASP 6.6.1, with no zero-point terms. A learned potential proposed the structures, r²SCAN+rVV10 converged them, and any other method is a single point on those. Where 17 saddles from the same search were set against experiments, mostly for small molecules on silicon and metals, r²SCAN+rVV10's energy from the gas was off by 0.38 eV on average (70% of their mean size), and too low in 16. Against seven measured activation energies of eliminations from silanes, halodisilanes and germanes in the gas, r²SCAN+rVV10 with zero-point terms was off by 0.18 eV on average (8%), and missed our mark on the changes between like reactions (0.28 eV off, or about 100% of their mean size). On those molecules ωB97M-V (7%) and CCSD(T) (5%) met our marks. The highest step of one atom's removal didn't predict the measured activation energies of eight whole etches of Si and SiO₂, and missed our mark. Three of those, all by halogens or their atoms, had a stage for which no path to a stable product was found, and the other five were off by 0.8 eV on average (about 80%). These checks, and any counts of repeated searches, are from calculations in our DFT code, another code. The quickest 26 of 28 steps that were searched afresh in both codes had the same sort of outcome, though in one a search found only a part of the path. Their r²SCAN+rVV10 barriers and other energies differed by a mean 0.018 eV (under 2%), and by at most 0.05 eV but for two reaction energies (0.13 and 0.28 eV), whose searches probably found different products. The other 2 weren't compared. RPBE has no dispersion term, so can put a state that dispersion binds, as it does a large adsorbed molecule, far too high. The methods' agreement is therefore also counted without it. A value “on a cluster” is a hybrid's on the slab, corrected to the named method on a cluster that is cut from it, and so isn't independent of that hybrid's."], "members": [{"member": "0, (*Ge)₃Ge(OH), bond to *Ge (a back bond)", "note": "It's to the lowest product found, which is at another bond or site than the path. The path's own is +0.67 eV in r²SCAN+rVV10.", "r²SCAN+rVV10": 0.6, "HSE06-D3(BJ)": 0.77, "rev-vdW-DF2": 0.68, "RPBE": 1.17}, {"member": "1, (*Ge)₂Ge(OH)₂, bond to *Ge (a back bond)", "note": "It's to the lowest product found, which is at another bond or site than the path. The path's own is +0.28 eV in r²SCAN+rVV10.", "r²SCAN+rVV10": 0.2, "HSE06-D3(BJ)": 0.31, "rev-vdW-DF2": 0.3, "RPBE": 0.64}], "agreement": {"margin": 0.03, "all methods but RPBE": {"on_each_member's_sign": {"agree": 2, "disagree": 0}, "on_each_pair's_order": {"agree": 1, "disagree": 0}}, "all methods": {"on_each_member's_sign": {"agree": 2, "disagree": 0}, "on_each_pair's_order": {"agree": 1, "disagree": 0}}, "HSE06-D3(BJ) against r²SCAN+rVV10": {"on_each_member's_sign": {"agree": 2, "disagree": 0}, "on_each_pair's_order": {"agree": 1, "disagree": 0}, "mean_difference": 0.14, "mean_absolute_difference_as_percent_of_the_mean_size": 35.0, "mean_absolute_difference_in_changes_between_members_as_percent_of_their_mean_size": 15.0}, "rev-vdW-DF2 against r²SCAN+rVV10": {"on_each_member's_sign": {"agree": 2, "disagree": 0}, "on_each_pair's_order": {"agree": 1, "disagree": 0}, "mean_difference": 0.09, "mean_absolute_difference_as_percent_of_the_mean_size": 22.5, "mean_absolute_difference_in_changes_between_members_as_percent_of_their_mean_size": 5.0}, "RPBE against r²SCAN+rVV10": {"on_each_member's_sign": {"agree": 2, "disagree": 0}, "on_each_pair's_order": {"agree": 1, "disagree": 0}, "mean_difference": 0.505, "mean_absolute_difference_as_percent_of_the_mean_size": 126.2, "mean_absolute_difference_in_changes_between_members_as_percent_of_their_mean_size": 32.5}}}]}